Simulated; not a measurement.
{"formula": "CaBiTi(PO4)3", "space_group": "R3c", "property": "spin–orbit splittings at the band edges", "method": {"name": "r²SCAN with spin–orbit coupling", "program": "dft", "known_error": "In our tests on 11 semiconductors with no atom heavier than tellurium, r²SCAN's split-off energies were typically 5% under the measured ones (in Carrier and Wei, arXiv:cond-mat/0403409), while its gaps are usually too narrow, and its spin splittings have had only one test against measurement (Sakano et al., arXiv:1205.3005)."}, "notes": ["The bands, and so the gap, were made self-consistent with spin–orbit coupling, with no atom moved.", "Coordinates of k are in the reciprocal axes of the conventional cell.", "The remaining notes are on the crystal's structure and ground state.", "The gap in r²SCAN is typically 20 to 30% too narrow, by our tests."], "caution": "The crystal's structure or ground state is in some doubt; see the notes after the results.", "structure": {"cell": {"a": 8.903, "c": 20.926}, "sites": [["Ca", "6a", 0, 0, 0.0086], ["Bi", "6a", 0, 0, 0.1725], ["Ti", "6a", 0, 0, 0.3504], ["P", "18b", 0.0192, 0.35, 0.4172], ["O", "18b", 0.0164, 0.1748, 0.4206], ["O", "18b", 0.0696, 0.4209, 0.3504], ["O", "18b", 0.1543, 0.4938, 0.7612], ["O", "18b", 0.1549, 0.4757, 0.4685]], "relaxed_in": "r²SCAN", "starting_structure": "a calculated one from the Materials Project"}, "values": {"r²SCAN_gap_without_the_coupling_eV": 1.85, "r²SCAN_gap_with_the_coupling_eV": 1.83, "valence_top_at": "near k = (0.03, 0, 0)", "conduction_bottom_at": "near k = (0.03, 0, 0)", "valence_spin_splitting_meV": 7, "valence_spin_splitting_coefficient_α_eV_Å": 0.13, "conduction_spin_splitting_meV": 0, "conduction_spin_splitting_coefficient_α_eV_Å": "under 0.05"}, "ground_state": {"method": "r²SCAN", "program": "dft", "energy_above_hull_meV_per_atom": 93, "magnetic_order": "none"}, "notes_on_the_results": {"notes": ["Without the coupling, neither edge is a threefold level that lies clear of the other bands, so no split-off energy is given.", "Spins at the valence edge: the band's two branches lie 6.5 meV apart. The edge lies 0.025 Å⁻¹ from Γ, where time reversal makes them meet, and 1.6 meV higher than the band there. Near Γ they part by 2αk, with a linear coefficient α of 0.13 eV Å across [0 0 1] and next to nothing along it. The spins circle round the point at right angles to k, in Rashba's pattern. Their component along any one axis makes up at most 50% of their squared length, with each direction of k weighted by its splitting squared.", "Spins at the conduction edge: the band's two branches lie within 1 meV of each other. Near Γ they have no splitting that is linear in k, or one with a coefficient under 0.05 eV Å.", "The remaining notes are on the crystal's structure and ground state.", "The crystal's relaxation moved far from the starting structure."]}, "run_times": {"this_property": ["r²SCAN+SOC single point with band energies (36 atoms, 3×3×3 k-mesh, with a search for the band edges): 17 min on 16 vCPUs (AMD EPYC)."]}}